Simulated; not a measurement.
{"formula": "CuInS2", "space_group": "I-42d", "property": "the optical frequencies, with the atoms that move in each", "method": {"name": "lattice dynamics at Γ, starting from the crystal as relaxed in r²SCAN+D3", "program": "our DFT code", "run_in": "r²SCAN+D3", "as_run": ["Our DFT code calculated the vibrations at Γ by perturbation theory in r²SCAN+D3, for the relaxed crystal."], "in_general": "The harmonic frequencies at the zone centre of the primitive cell are calculated in the ground state's own method and magnetic order, for a metal or an insulator. They leave out the longitudinal shift, anharmonicity and the rest of the zone, so they can't show that a crystal is stable. Against 15 or more crystals' measurements, r²SCAN's and HSE06's highest frequency was typically 2 or 3% off, more if soft. Our DFT code gives the force constants, or VASP the forces on displaced atoms, from which our own scripts take them. The scripts impose the crystal's symmetry and the acoustic sum rule, and find the modes."}, "notes": ["Our DFT code calculated the vibrations at Γ by perturbation theory in r²SCAN+D3, for the relaxed crystal."], "values": {"lowest_optical_vibration_at_Γ_in_cm⁻¹": 71, "highest_vibration_at_Γ_without_the_longitudinal_shift_in_cm⁻¹": 328}, "structure": {"cell": {"a": 5.491, "c": 11.078}, "sites": [["Cu", "4a", 0, 0, 0], ["In", "4b", 0, 0, 0.5], ["S", "8d", 0.221, 0.25, 0.125]], "relaxed_in": "r²SCAN+D3", "starting_structure": "a measured one from the Crystallography Open Database"}, "notes_on_the_results": {"notes": ["Optical vibrations at Γ in cm⁻¹, each with the element that has the largest share of its kinetic energy: 71 (×2, 57% Cu), 80 (52% Cu), 86 (×2, 56% In), 94 (46% Cu), 142 (×2, 68% Cu), 158 (52% Cu), 240 (73% S), 249 (×2, 77% S), 287 (100% S), 294 (100% S), 300 (×2, 82% S), 318 (×2, 86% S), 323 (100% S), 326 (89% S), 328 (87% S). In a polar crystal these are the transverse frequencies.", "Each element's frequency in cm⁻¹, if one of its atoms moved in every primitive cell, all in step, with the other atoms held, as a root mean square over sites and directions: Cu 127, In 150 and S 278. The root mean square of all the frequencies at Γ, with the three acoustic ones as zero, is 220 cm⁻¹."]}, "run_times": {"this_calculation": ["Our DFT code, r²SCAN+D3 DFPT Γ-point phonons with their ground state (8 atoms, 245 k-points): 2.6 min on 16 vCPUs (AMD EPYC)."]}}